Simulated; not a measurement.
{"subject": "Diffusion of one Cu adatom on W(110) with Mg in a quarter of its top layer", "series": ["Adatoms on W(110) with Mg in a quarter of its top layer, in which the adatom changes", "Cu adatoms on W(110), with a solute in a quarter of its top layer, in which the solute changes"], "substrate": "The cell has Mg₄W₆₀ and one adatom, in 10.95 × 10.95 Å at 109°, and is 22.2 Å high. It was cut from the bcc crystal (a = 3.162 Å in r²SCAN+rVV10), with close-packed rows along x, and its lowest 32 atoms are held. The added element's arrangement is a chosen model, p(2×2), and wasn't compared with others, such as mixed, clustered or misfitted ones. The clean slab was relaxed in each semilocal method, also from one random shake, which found nothing lower by over 0.02 eV. No other reconstruction was tried, whatever the real face does.", "method": {"r²SCAN+rVV10": "Plane-wave PAW in the DFT code, with a cutoff of 450 eV (the middle of a smooth one), 3 × 3 k-points centred on Γ, Gaussian smearing of 0.15 eV extrapolated to zero, and a dipole correction. Sites and saddles were run without spin, unless a test of each found a lower magnetic state. Each site and saddle is converged to 0.03 eV/Å on DFT's own forces, and each saddle's DFT curvature along its path is negative or nearly zero, unless a doubt says otherwise. Forces had an SCF tolerance of 1e-6 eV an atom, which is looser than the default. Each energy had the default, and the program's search for lower electronic states.", "PBEsol": "Converged in the same way at its own lattice constant (-0.2%), with a cutoff of 420 eV. Its points began at r²SCAN+rVV10's, and it had no search of its own for other sites or paths.", "RPBE": "Converged in the same way at its own lattice constant (+1.1%), with a cutoff of 420 eV. Its points began at r²SCAN+rVV10's, and it had no search of its own for other sites or paths.", "search": "The learned potential PET-MAD-S v1.6.0 and then PET-OMat-S v1.0.0, corrected to this case's 18 r²SCAN+rVV10 points, proposed the structures. From 14 unlike places it found 1 site and traced 3 paths between sites, and 2 exchanges with one surface atom, of which DFT followed the lowest if it came within about 0.6 eV of the hops. Every energy here is DFT's, but which sites a saddle joins, and the stability of each point in other directions, rest on that corrected potential. An exchange that DFT didn't follow can still end far below the adatom's lowest site.", "left_out": "The energies have no zero-point or thermal part, and no spin–orbit coupling. The cell is neutral, and the surface has no defects but those named."}, "known_errors": ["No measurement on a strained, capped, alloyed or partly covered metal was compared. Against 87 measured barriers on flat faces, mostly of metals, r²SCAN+rVV10's median error is 26% (0.08 eV), more often too high than too low, which misses our mark of 20%. Between cases that share an adatom or a substrate and differ by over 0.1 eV, it has the right order in 169 of 186 pairs, with a mean error of 47% of the mean difference. The measurements have errors too, and those of different laboratories sometimes differ severalfold. On the 67 that all three have, the median errors are 25% in r²SCAN+rVV10, 26% in PBEsol and 19% in RPBE.", "Against 26 measured adsorption energies of metal atoms, nearly all on metals, r²SCAN+rVV10's median error is 26% (0.53 eV; always guessing the measured median gives 15%), and it binds too strongly in 21. That misses our mark of 10%.", "A harder search from other starts, begun on another potential, was made for 24 random cases of this sort. It changed none of 31 barriers by over 0.03 eV, and 2 more had a value in only one of the searches. Rearranged structures are only met by chance, and it met one over 0.1 eV below the usual search's lowest in 1 of those cases. In one its lowest site was 1.6 eV (20%) higher.", "In 15 random cases on flat metals, two more layers with a finer k-mesh and more vacuum changed barriers by a mean of 0.01 eV (2% of their mean size) and at most 0.03 eV, and adsorption energies by a mean of 0.04 eV (1% or less of their mean size) and at most 0.14 eV. In 1 case the larger cell gave no barrier. In one more the two cells' lowest sites were unlike structures, 2.8 eV apart.", "In 11 random cases on flat metals, a wider cell changed barriers by a mean of 0.01 eV (3% of their mean size) and at most 0.07 eV, and adsorption energies by a mean of 0.04 eV (1% of their mean size) and at most 0.11 eV. In one more the two cells' lowest sites were unlike structures, 1.1 eV apart."], "meanings": "An adsorption energy is from the clean slab and the free atom, and is negative where the atom binds. A barrier for hopping is the highest saddle on the lowest route that was found from the adatom's lowest site to a copy of it, less that site's energy. A structure counts as rearranged, and not as a site, if an atom of the slab has left its place, or if the adatom lies over 2 Å below where it would touch the slab from above (by covalent radii).", "energies_eV": {"barrier for hopping, in the easiest direction": {"r²SCAN+rVV10": 0.835, "PBEsol": 0.867, "RPBE": 0.705}, "adsorption energy": {"r²SCAN+rVV10": -4.098, "PBEsol": -4.1, "RPBE": -3.264}}, "agreement_between_methods": ["The barrier for hopping spans 0.162 eV among these 3 methods, or 20% of their mean size.", "The adsorption energy spans 0.836 eV among these 3 methods, or 22% of their mean size.", "They agree on the sign of each energy that more than one of them gives."], "rates_per_second": {"about": "At 25, 100, 250 and 400 °C, for crossing one copy of that saddle from the site that its barrier counts from, by transition-state theory with no tunnelling or recrossing. Every method takes r²SCAN+rVV10's prefactors, which treat the adatom alone, on a held slab, as a quantum harmonic oscillator. The prefactors haven't been checked against measurements, and an error of 0.1 eV in a barrier changes a rate 49-fold at 25 °C and 5.6-fold at 400 °C.", "hopping, in the easiest direction": {"prefactor": "3.9e12, 3.9e12, 3.9e12, 3.9e12 (from vibrations of 2.7, 3.3 and 5.4 THz at the site, and 2.1 and 6.0 THz across the saddle)", "r²SCAN+rVV10": "3.0e-2, 2.1e1, 3.5e4, 2.2e6", "PBEsol": "8.6e-3, 7.6e0, 1.7e4, 1.3e6", "RPBE": "4.7e0, 1.2e3, 6.3e5, 2.0e7", "fastest_over_slowest": "5.5e2, 1.5e2, 36, 16"}}, "routes_in_r²SCAN+rVV10": {"barrier for hopping, in the easiest direction": "Routes of this height span the whole plane. On the corrected potential one of them has 2 moves, of 3.3 and 3.2 Å, and advances by (-3.7, -5.2) Å."}, "sites_and_saddles_in_r²SCAN+rVV10": {"lowest site": {"place": "0.4 Å from a threefold site", "nearest_neighbours_A": "2 W at 2.55, 1 W at 2.59", "height_over_the_clean_slab's_outermost_atom_A": 1.09, "most_displaced_atom_of_the_slab": "Mg, by 0.23 Å", "adatom's_Bader_charge_e": -0.49, "adatom's_Hirshfeld_moment_muB": 0.0, "change_in_the_work_function_eV": -0.14, "atoms_around_the_adatom_A": "Cu 0.00 0.00 0.00; W -0.68 -1.63 -1.84; W 1.31 1.19 -1.84; W -1.54 1.09 -1.77; Mg 2.14 -1.51 -1.22; Mg 0.26 3.62 -0.87; Mg -3.33 -1.45 -0.87; W 0.35 -0.25 -3.91"}, "saddle of the hop": {"energy_over_the_lowest_site_eV": 0.835, "place": "0.7 Å from the site atop an atom", "nearest_neighbours_A": "1 W at 2.35", "height_over_the_clean_slab's_outermost_atom_A": 1.45, "most_displaced_atom_of_the_slab": "Mg, by 0.29 Å", "adatom's_Bader_charge_e": -0.38, "adatom's_Hirshfeld_moment_muB": 0.0, "change_in_the_work_function_eV": -0.25, "adatom's_rough_share_of_the_motion_along_the_path": 0.97, "atoms_around_the_adatom_A": "Cu 0.00 0.00 0.00; W -0.22 0.70 -2.24; Mg 0.72 -2.00 -1.60; W 2.50 0.60 -2.13; Mg -1.20 3.13 -1.18; W -2.07 -1.98 -2.21; W -2.97 0.63 -2.12; W 1.46 3.15 -2.24"}}, "clean_surface": {"work_function_eV": {"r²SCAN+rVV10": 4.59, "PBEsol": 4.5, "RPBE": 4.29}}, "free_atom": {"moment_muB": {"r²SCAN+rVV10": 1.0, "PBEsol": 1.0, "RPBE": 1.0}}, "run_times": ["r²SCAN+rVV10 relaxation of a bulk metal in the DFT code (1 atoms): 9 s on 8 vCPUs (AMD EPYC).", "r²SCAN+rVV10 relaxation of a clean slab (64 atoms): 452 s on 16 vCPUs (AMD EPYC).", "search for sites and paths on the learned potential PET-MAD-S v1.6.0 (65 atoms): 630 s on 8 vCPUs (AMD EPYC).", "r²SCAN+rVV10 single points that steer the search in the DFT code, 3 runs (65 atoms): 109 to 190 s each on 16 vCPUs (AMD EPYC, AMD EPYC 9R45).", "search for sites and paths on the learned potential PET-OMat-S v1.0.0, corrected to the DFT points so far, 2 runs (65 atoms): 137 to 347 s each on 8 vCPUs (AMD EPYC, Intel Xeon).", "r²SCAN+rVV10 points that settle a minimum, and its search for lower states, in the DFT code (65 atoms): 491 s on 16 vCPUs (AMD EPYC).", "r²SCAN+rVV10 points that settle a saddle, and its search for lower states, in the DFT code (65 atoms): 2,377 s on 16 vCPUs (Intel Xeon).", "r²SCAN+rVV10 single point of a clean slab, with the search for lower states, in the DFT code (64 atoms): 566 s on 16 vCPUs (Intel Xeon).", "r²SCAN+rVV10 states of a free atom in the DFT code (1 atoms): 31 s on 8 vCPUs (AMD EPYC).", "r²SCAN+rVV10 single points for the adatom's vibrations in the DFT code, 2 runs (65 atoms): 234 to 305 s each on 16 vCPUs (AMD EPYC, Intel Xeon).", "PBEsol relaxation of a bulk metal in the DFT code (1 atoms): 8 s on 8 vCPUs (AMD EPYC).", "PBEsol relaxation of a clean slab, 2 runs (64 atoms): 22 to 315 s each on 16 vCPUs (AMD EPYC).", "PBEsol single point of a clean slab, with the search for lower states, in the DFT code (64 atoms): 453 s on 16 vCPUs (Intel Xeon).", "PBEsol states of a free atom in the DFT code (1 atoms): 11 s on 8 vCPUs (AMD EPYC).", "PBEsol points that settle a minimum, and its search for lower states, in the DFT code (65 atoms): 283 s on 16 vCPUs (Intel Xeon).", "PBEsol points that settle a saddle, and its search for lower states, in the DFT code (65 atoms): 467 s on 16 vCPUs (Intel Xeon).", "RPBE relaxation of a bulk metal in the DFT code (1 atoms): 7 s on 8 vCPUs (AMD EPYC).", "RPBE relaxation of a clean slab, 2 runs (64 atoms): 23 to 275 s each on 16 vCPUs (AMD EPYC).", "RPBE single point of a clean slab, with the search for lower states, in the DFT code (64 atoms): 420 s on 16 vCPUs (Intel Xeon).", "RPBE states of a free atom in the DFT code (1 atoms): 11 s on 8 vCPUs (AMD EPYC).", "RPBE points that settle a minimum, and its search for lower states, in the DFT code (65 atoms): 218 s on 16 vCPUs (AMD EPYC).", "RPBE points that settle a saddle, and its search for lower states, in the DFT code (65 atoms): 344 s on 16 vCPUs (Intel Xeon)."]}